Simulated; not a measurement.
{"formula": "K2MnSe2S", "space_group": "P-1", "property": "relaxed structure and formation energy", "method": {"name": "r²SCAN+rVV10", "program": "dft"}, "notes": ["A learned potential took the relaxation's first steps, and DFT finished it. No distortion of lower symmetry was looked for, except any that an order of spins or orbitals brings, so the crystal may be unstable against one.", "The hull is built from a list of measured and predicted phases of these elements, in the same method. Most of those were relaxed by a learned potential and then loosely by DFT, which in a few left the potential's cell as it was.", "In our tests the cohesive energies of 22 transition metals missed by 0.4 eV per atom on average, and a compound carries its elements' errors in proportion.", "A label such as K1 counts that element's sites, in the structure's order.", "Our list of phases has no other structure of this formula, so none was compared.", "Its gap is called direct or indirect in the zone of the magnetic cell, which is twice as large as the crystal's primitive cell and folds its bands.", "Without a U, the gap in r²SCAN+rVV10 of a compound with moments on an open d shell can be several times too narrow.", "r²SCAN+rVV10 can choose the wrong magnetic order, or give one to a crystal that really has none."], "values": {"formation_energy_eV_per_atom": -1.038, "energy_above_hull_meV_per_atom": 115, "cohesive_energy_eV_per_atom": 3.34, "band_gap_eV": 0.36, "gap_is_direct": false, "least_direct_gap_eV": 0.39, "density_g_per_cm3": 3.15, "volume_Å3_per_atom": 28.43, "magnetic_order": "antiferromagnetic", "kind_of_order_is_decided_in_this_method": true, "net_moment_μB_per_formula_unit": 0.0, "dimensions_of_bonding": 3, "is_polar": false, "nearest_neighbours_Å": {"Mn–S": 2.2, "Mn–Se": 2.27, "K–Se": 3.29}, "neighbours": {"K1": "5 Se at 3.29 to 3.38 Å and 2 S at 3.33 and 3.46 Å", "K2": "5 Se at 3.35 to 3.44 Å and 2 S at 3.37 and 3.55 Å [1 more S at 4.08 Å]", "Mn": "2 S at 2.20 and 2.23 Å, 2 Se at 2.27 Å and 1 Mn at 2.94 Å [MnS₂Se₂ tetrahedron, angles 97 to 117°]", "Se1": "1 Mn at 2.27 Å and 5 K at 3.29 to 3.44 Å", "Se2": "1 Mn at 2.27 Å and 5 K at 3.31 to 3.38 Å", "S": "2 Mn at 2.20 and 2.23 Å (83° apart) and 4 K at 3.33 to 3.55 Å"}, "shortest_distances_of_other_pairs_Å": {"K–Mn": 3.72, "K–K": 3.98}, "lowest_mixture_of_other_formulas": [{"formula": "K2Se3", "space_group": "Cmc2_1", "share_of_atoms": 0.417, "formation_energy_eV_per_atom": -0.957, "structure_is_from": "the Materials Project"}, {"formula": "K2Mn3S4", "space_group": "P2/c", "share_of_atoms": 0.375, "formation_energy_eV_per_atom": -1.298, "structure_is_from": "the Materials Project"}, {"formula": "K2MnSe2", "space_group": "Ibam", "share_of_atoms": 0.208, "formation_energy_eV_per_atom": -1.286, "structure_is_from": "the Materials Project"}], "energy_above_that_mixture_meV_per_atom": 115}, "structure": {"cell": {"a": 6.662, "b": 6.96, "c": 8.67, "alpha": 71.2, "beta": 70.95, "gamma": 67.11}, "sites": [["K", "2i", 0.0905, 0.1821, 0.1427], ["K", "2i", 0.3497, 0.5418, 0.3221], ["Mn", "2i", 0.3807, 0.0444, 0.6669], ["Se", "2i", 0.1583, 0.3633, 0.7343], ["Se", "2i", 0.3833, 0.8136, 0.9204], ["S", "2i", 0.2876, 0.9432, 0.488]], "relaxed_in": "r²SCAN+rVV10", "before_relaxation": {"source": "a calculated one from the Open Quantum Materials Database", "space_group": "P-1", "cell": {"a": 6.761, "b": 7.213, "c": 8.574, "alpha": 73.38, "beta": 69.38, "gamma": 67.18}, "sites": [["K", "2i", 0.104, 0.1898, 0.1348], ["K", "2i", 0.3468, 0.5595, 0.3128], ["Mn", "2i", 0.3835, 0.0467, 0.6551], ["Se", "2i", 0.1683, 0.3605, 0.7198], ["Se", "2i", 0.3702, 0.8239, 0.9023], ["S", "2i", 0.2783, 0.957, 0.4828]]}}, "notes_on_the_results": {"notes": ["Through its 2 Se and 2 S, Mn shares an edge with 1 Mn. That count leaves out K.", "The formation energy is relative to bcc K, antiferromagnetic δ-Mn (lower in r²SCAN+rVV10 than its usual form), trigonal Se and orthorhombic S₈."], "on_the_method": {"known_error": "On compounds with a large volume per atom in our tests, it missed measured formation enthalpies by 0.06 eV per atom and volumes by 1.7% on average. Its competing phases and elements may have used any of our builds. Put on one zero, their energies agreed within 0.13 meV per atom in nine of ten, but about one magnetic run in fifty ended in another state."}}, "run_times": {"relaxation_and_ground_state": ["The learned potential PET-OMat, first guess at the structure, which DFT may not use (12 atoms): 8 s on 4 vCPUs (Intel Xeon).", "r²SCAN+rVV10 single point, 45 runs: from 7 s (12 atoms, 96 k-points, spin-polarised, light settings) to 75 s (24 atoms, 72 k-points, spin-polarised) on 16 vCPUs, summing to 19 min.", "r²SCAN+rVV10 relaxation, 9 runs (spin-polarised): from 19 s (12 atoms, 120 k-points, 2 steps) to 79 s (24 atoms, 32 k-points, 7 steps) on 16 vCPUs, summing to 7.5 min.", "r²SCAN+rVV10 single point with band energies, 3 runs (24 atoms, 60 k-points, spin-polarised): from 50 s (bands at 15 k-points) to 2.3 min (bands at 132 k-points) on 16 vCPUs (Intel Xeon), summing to 4.9 min.", "Together these used 8.4 vCPU-hours."]}}